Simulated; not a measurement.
{"formula": "C10H9BrClNO2", "space_group": "P2_1", "property": "relaxed structure and formation energy", "method": {"name": "r²SCAN+rVV10", "program": "dft", "known_error": "On molecular and organic crystals with hydrogen in our tests, none with a Hubbard U, it put 14 formation energies 0.1 eV per atom below their measured enthalpies, and made volumes 5% too small, on average. Its competing phases and elements may have used any of our builds. Put on one zero, their energies agreed within 0.13 meV per atom in nine of ten, but about one magnetic run in fifty ended in another state."}, "notes": ["The hull is built from a list of measured and predicted phases of these elements, in the same method. Most of those were relaxed by a learned potential and then loosely by DFT, which in a few left the potential's cell as it was.", "The formation energy leaves out zero-point energy, which matters with so much hydrogen, and in our tests those of compounds rich in N–H bonds lay 0.06 to 0.19 eV per atom below their measured enthalpies.", "The cohesive energy is relative to free atoms, and not to free molecules.", "An organic compound can lie far above the hull and still keep, since its bonds change only over high barriers.", "The groups are judged by their atoms' distances, and leave out bonds to metals.", "A label such as C1 counts that element's sites, in the structure's order.", "The formation energy is relative to graphite, H₂ molecules, O₂ molecules, N₂ molecules, solid Br₂ and Cl₂ molecules.", "Our list of phases has no other structure of this formula, so none was compared.", "In a crystal of molecules, the gap in r²SCAN+rVV10 was typically 35 to 45% narrower than by G₀W₀ in our tests."], "structure": {"cell": {"a": 5.86, "b": 7.578, "c": 11.239, "beta": 95.91}, "sites": [["C", "2a", 0.0009, 0, 0.0615], ["C", "2a", 0.0327, 0.9372, 0.3784], ["C", "2a", 0.0393, 0.7422, 0.3396], ["C", "2a", 0.0617, 0.555, 0.7258], ["C", "2a", 0.0815, 0.0721, 0.1719], ["C", "2a", 0.126, 0.0145, 0.9633], ["C", "2a", 0.2925, 0.1599, 0.1837], ["C", "2a", 0.3341, 0.1031, 0.9773], ["C", "2a", 0.3909, 0.8154, 0.4326], ["C", "2a", 0.4198, 0.1749, 0.0867], ["H", "2a", 0.0222, 0.7271, 0.2424], ["H", "2a", 0.0797, 0.453, 0.5505], ["H", "2a", 0.0599, 0.9598, 0.8776], ["H", "2a", 0.0909, 0.1638, 0.6226], ["H", "2a", 0.164, 0.4337, 0.9494], ["H", "2a", 0.2317, 0.5045, 0.7577], ["H", "2a", 0.3306, 0.0795, 0.4648], ["H", "2a", 0.3556, 0.2221, 0.2676], ["H", "2a", 0.4187, 0.7455, 0.9047], ["O", "2a", 0.2629, 0.6788, 0.3852], ["O", "2a", 0.4117, 0.2934, 0.5235], ["N", "2a", 0.2705, 0.9664, 0.422], ["Br", "2a", 0.4985, 0.1371, 0.8417], ["Cl", "2a", 0.1178, 0.7732, 0.6668]], "relaxed_in": "r²SCAN+rVV10", "before_relaxation": {"source": "a measured one from the Crystallography Open Database", "space_group": "P2_1", "cell": {"a": 5.928, "b": 7.668, "c": 11.353, "beta": 95.94}, "sites": [["C", "2a", 0.0053, 0, 0.0641], ["C", "2a", 0.0347, 0.9377, 0.3775], ["C", "2a", 0.043, 0.746, 0.3382], ["C", "2a", 0.057, 0.5573, 0.7252], ["C", "2a", 0.0852, 0.0728, 0.1726], ["C", "2a", 0.1279, 0.0156, 0.9661], ["C", "2a", 0.2929, 0.1613, 0.1834], ["C", "2a", 0.3332, 0.1041, 0.9794], ["C", "2a", 0.3902, 0.817, 0.4311], ["C", "2a", 0.4174, 0.1761, 0.0869], ["H", "2a", 0.0215, 0.7372, 0.2508], ["H", "2a", 0.0626, 0.4486, 0.556], ["H", "2a", 0.0721, 0.9666, 0.8919], ["H", "2a", 0.0774, 0.1777, 0.6288], ["H", "2a", 0.1348, 0.4388, 0.9434], ["H", "2a", 0.217, 0.5287, 0.754], ["H", "2a", 0.327, 0.0697, 0.462], ["H", "2a", 0.3489, 0.2114, 0.2572], ["H", "2a", 0.4409, 0.735, 0.9055], ["O", "2a", 0.2637, 0.6822, 0.3832], ["O", "2a", 0.4155, 0.2944, 0.5258], ["N", "2a", 0.2712, 0.9667, 0.4217], ["Br", "2a", 0.4942, 0.137, 0.8446], ["Cl", "2a", 0.1085, 0.7715, 0.6662]]}}, "values": {"formation_energy_eV_per_atom": -0.229, "energy_above_hull_meV_per_atom": 259, "cohesive_energy_eV_per_atom": 4.87, "band_gap_eV": 4.12, "gap_is_direct": true, "least_direct_gap_eV": 4.12, "density_g_per_cm3": 1.94, "volume_Å3_per_atom": 10.34, "magnetic_order": "none", "covalent_groups_of_non_metals_per_formula_unit": {"C10H9BrClNO2": 1}, "dimensions_of_bonding": 0, "is_polar": true, "nearest_neighbours_Å": {"H–N": 1.03, "C–H": 1.08, "C–O": 1.22, "C–C": 1.39, "C–Cl": 1.82, "C–Br": 1.9}, "neighbours": {"C1, C6, C7 and C10": "1 H at 1.08 Å and 2 C at 1.39 to 1.40 Å (C–C–C 119 to 121°)", "C2": "1 H at 1.09 Å, 1 N at 1.45 Å and 2 C at 1.53 and 1.54 Å", "C3": "2 H at 1.09 Å (110° apart), 1 O at 1.44 Å and 1 C at 1.54 Å (O–C–C 106°)", "C4": "1 H at 1.09 Å, 2 C at 1.50 and 1.53 Å (C–C–C 117°) and 1 Cl at 1.82 Å", "C5": "3 C (1 at 1.39, 1 at 1.40 and 1 at 1.50 Å)", "C8": "2 C at 1.39 Å (122° apart) and 1 Br at 1.90 Å", "C9": "2 O at 1.22 and 1.36 Å and 1 N at 1.34 Å", "H1, H2, H3, H4, H5, H6, H8 and H9": "1 C at 1.08 to 1.09 Å", "H7": "1 N at 1.03 Å, facing 1 O at 1.80 Å (N–H···O 172°)", "O1": "2 C at 1.36 and 1.44 Å (109° apart)", "O2": "1 C at 1.22 Å", "N": "1 H at 1.03 Å and 2 C at 1.34 and 1.45 Å (C–N–C 112°)", "Br": "1 C at 1.90 Å", "Cl": "1 C at 1.82 Å"}, "lowest_mixture_of_other_formulas": [{"formula": "C", "share_of_atoms": 0.417}, {"formula": "NH4Br", "space_group": "P-43m", "share_of_atoms": 0.25, "formation_energy_eV_per_atom": -0.6, "structure_is_from": "the Materials Project"}, {"formula": "(H3O)Cl·2H2O", "space_group": "Cc", "share_of_atoms": 0.229, "formation_energy_eV_per_atom": -1.036, "structure_is_from": "the Materials Project"}, {"formula": "(H3O)Cl", "space_group": "R3m", "share_of_atoms": 0.104, "formation_energy_eV_per_atom": -0.969, "structure_is_from": "the Materials Project"}], "energy_above_that_mixture_meV_per_atom": 259}, "measured": ["Measured at 110 K: a = 5.928 Å, b = 7.668 Å, c = 11.353 Å and β = 95.94° (Zhu et al., Chem. Sci., 2015; COD 1518846). The relaxed volume is 3.3% smaller. In the measured cell, the relaxed fractional coordinates put every atom but H within 0.06 Å of its measured place, and every H within 0.20 Å. A measured place of H is often rough, above all where it was found with X-rays, which hardly see H and put it too near the atom that it is bonded to.", "Measured: volume 10.69 Å³/atom (110 K, diffraction)."], "notes_on_the_results": {"notes": ["DFT reaches this structure both by itself and after a learned potential has taken the relaxation's first steps. No distortion of lower symmetry was looked for, except any that an order of spins or orbitals brings, so the crystal may be unstable against one.", "The strongest bonds, judged by their lengths, form separate C₁₀H₉O₂NBrCl groups, and the shortest contact between those is H–O at 1.80 Å. Between atoms other than H it is O–N at 2.82 Å.", "No moments survive from a start with parallel spins.", "The band gap is direct, at the zone-boundary point k = (0.5, 0, −0.5). Here k is in the reciprocal axes of the conventional cell."]}, "run_times": {"relaxation_and_ground_state": ["The learned potential PET-MAD, first guess at the structure, which DFT may not use (48 atoms): 44 s on 4 vCPUs (AMD EPYC).", "r²SCAN+rVV10 single point, 2 runs (48 atoms, spin-polarised): 14 s (24 k-points) and 16 s (16 k-points) on 16 vCPUs.", "r²SCAN+rVV10 relaxation, 4 runs (48 atoms): from 15 s (18 k-points, 5 steps) to 33 s (16 k-points, 13 steps) on 16 vCPUs, summing to 96 s.", "r²SCAN+rVV10 single point with band energies, 3 runs (48 atoms, 24 k-points): from 15 s (bands at 18 k-points) to 25 s (bands at 76 k-points) on 16 vCPUs (AMD EPYC), summing to 55 s.", "Together these used 51 vCPU-minutes."]}}